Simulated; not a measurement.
{"formula": "Ag3VO4", "space_group": "C2/c", "property": "relaxed structure and ground state", "method": {"name": "r²SCAN+D4", "program": "dft", "in_general": "The crystal is relaxed with density functional theory in a plane-wave PAW code, using r²SCAN+D4, with spin. That is r²SCAN, a meta-GGA functional, with the D4 correction for dispersion forces. DFT starts from a learned potential's guess (PET-MAD or PET-OMat) where that lies near the starting structure, and from the starting structure too where the guess goes far. A few collinear magnetic orders are tried wherever a moment survives, and the relaxation keeps the starting symmetry unless such an order lowers it. All this is at 0 K, for perfectly ordered crystals, without zero-point energy, spin–orbit coupling or a Hubbard U. D4 adds an attraction between pairs of atoms, whose strength goes by their elements, their numbers of neighbours and their estimated charges, and a term for triples. For many elements the pairs' strength can change abruptly with the number of neighbours, which put steps of up to 40 meV per atom in the energies of their measured crystals as we scaled the cells. Such steps turned up with Be, Na, Mg, K, Ca, Cr, Mn, Fe, Co, Ni, Rb, Sr, Tc, Ru, Pd, In, Sn, Cs, Ba, Eu, Re, Os, Tl and Pb, though seldom with some of them. Smaller ones, of up to about 7 meV per atom, also turned up with some of the other elements, most often Mo and W."}, "values": {"volume_Å3_per_atom": 14.19, "density_g_per_cm3": 6.41, "formation_energy_eV_per_atom": -1.285, "band_gap_eV": 1.14, "least_direct_gap_eV": 1.47, "magnetic_order": "none"}, "structure": {"cell": {"a": 9.915, "b": 4.972, "c": 10.193, "beta": 115.33}, "sites": [["Ag", "4a", 0, 0, 0], ["Ag", "8f", 0.2372, 0.4516, 0.0935], ["V", "4e", 0, 0.5355, 0.25], ["O", "8f", 0.0928, 0.332, 0.3977], ["O", "8f", 0.1227, 0.2649, 0.7132]], "relaxed_in": "r²SCAN+D4", "starting_structure": "a measured one from the Crystallography Open Database", "before_relaxation": {"space_group": "C2/c", "cell": {"a": 10.177, "b": 4.979, "c": 10.215, "beta": 115.69}, "sites": [["Ag", "4a", 0, 0, 0], ["Ag", "8f", 0.2398, 0.4592, 0.0977], ["V", "4e", 0, 0.5362, 0.25], ["O", "8f", 0.0936, 0.3343, 0.3973], ["O", "8f", 0.1185, 0.2639, 0.7107]]}}, "measured": ["Measured at 100 K: a = 10.177 Å, b = 4.979 Å, c = 10.215 Å and β = 115.69° (Cloet et al., Chemistry of Materials, 2012; COD 4001677). The relaxed volume is 2.6% smaller. In the measured cell, the relaxed fractional coordinates put every atom within 0.06 Å of its measured place."], "notes_on_the_results": {"notes": ["Relaxed Ag₃VO₄: space group C2/c, 16 atoms in the primitive cell, 14.19 Å³ per atom, 6.41 g/cm³", "Neighbours: Ag1 has 4 O (2 at 2.34 and 2 at 2.38 Å) and 4 Ag (2 at 3.09 and 2 at 3.14 Å) [AgO₄ square, angles 83 to 97°]. Ag2 has 4 O at 2.15 to 2.51 Å and 3 Ag (1 at 2.85, 1 at 3.09 and 1 at 3.14 Å) [AgO₄, with angles of 80 to 179°]. V has 4 O (2 at 1.72 and 2 at 1.73 Å) [VO₄ tetrahedron]. O1 has 1 V at 1.72 Å and 3 Ag (1 at 2.18, 1 at 2.34 and 1 at 2.51 Å). O2 has 1 V at 1.73 Å and 3 Ag (1 at 2.15, 1 at 2.38 and 1 at 2.44 Å). The shortest Ag–V distance is 3.17 Å.", "Formation energy: −1.285 eV per atom, from fcc Ag (space group Fm-3m), bcc V (space group Im-3m) and O₂ molecules.", "Magnetism: no moments. No lower state came from starting with parallel or opposed spins.", "Band gap (r²SCAN+D4): 1.14 eV, indirect, from a point near k = (0, 0.6, 0) to a point near k = (0, 0.13, 0). The least direct gap is 1.47 eV, at a point near k = (0, 0.31, 0). Here k is in the reciprocal axes of the conventional cell."]}, "run_times": {"this_calculation": ["r²SCAN+D4 single point, 3 runs (16 atoms): from 8 s (30 k-points, light settings) to 18 s (50 k-points, spin-polarised) on 4 vCPUs (Intel Xeon), summing to 41 s.", "r²SCAN+D4 single point (16 atoms, 192 k-points): 11 s on 16 vCPUs (Intel Xeon).", "r²SCAN+D4 relaxation (16 atoms, 50 k-points, 8 steps): 9 s on 16 vCPUs (Intel Xeon).", "r²SCAN+D4 single point with band energies (16 atoms, 50 k-points, bands at 98 k-points): 20 s on 16 vCPUs (Intel Xeon).", "r²SCAN+D4 single point with band energies, 2 runs (16 atoms, 50 k-points): 16 s (bands at 15 k-points) and 19 s (bands at 27 k-points) on 4 vCPUs (Intel Xeon).", "Together these used 16 vCPU-minutes."]}}